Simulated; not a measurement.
{"formula": "ZrCo2", "space_group": "Fd-3m", "property": "relaxed structure and ground state", "method": {"name": "r²SCAN", "program": "VASP 6.6.1", "in_general": "The crystal is relaxed with density functional theory in VASP, a plane-wave PAW code, using r²SCAN, a meta-GGA functional, with spin. DFT starts from a learned potential's guess (PET-MAD or PET-OMat) where that lies near the starting structure, and from the starting structure too where the guess goes far. A few collinear magnetic orders are tried wherever a moment survives, and the relaxation keeps the starting symmetry unless such an order lowers it. All this is at 0 K, for perfectly ordered crystals, without zero-point energy, spin–orbit coupling, a Hubbard U or long-range dispersion forces. VASP gives the energies, forces and stresses, and our own optimiser moves the atoms and the cell, with the stress corrected for the finite cutoff.", "caveats": ["In our tests r²SCAN made most magnetic metals' net moments too large, a few by over half. A weak moment can be several times too large, and even a large one may not be real.", "r²SCAN puts the magnetic metals Cr, Fe and Co too low in energy beside many of their compounds, so one that has been made can seem unstable, most of all where that element is among its competing phases. In our tests, the formation energies of CoSb, Co₂P, Zr₂Co, HfCo₂, FeGe, FeSi and Cr₃Si lay about 0.1 to 0.2 eV per atom above measured ones, but those of Pt's alloys with Cr or Fe (CrPt₃, FePt, FePt₃ and Fe₃Pt) lay about as far below."]}, "notes": ["r²SCAN puts the magnetic metals Cr, Fe and Co too low in energy beside many of their compounds, so one that has been made can seem unstable, most of all where that element is among its competing phases. In our tests, the formation energies of CoSb, Co₂P, Zr₂Co, HfCo₂, FeGe, FeSi and Cr₃Si lay about 0.1 to 0.2 eV per atom above measured ones, but those of Pt's alloys with Cr or Fe (CrPt₃, FePt, FePt₃ and Fe₃Pt) lay about as far below.", "In our tests r²SCAN made most magnetic metals' net moments too large, a few by over half. A weak moment can be several times too large, and even a large one may not be real."], "values": {"volume_Å3_per_atom": 13.96, "density_g_per_cm3": 8.29, "formation_energy_eV_per_atom": -0.214, "cohesive_energy_eV_per_atom": 5.24, "band_gap_eV": 0.0, "magnetic_order": "ferromagnetic", "net_spin_moment_μB_per_formula_unit": 2.04, "largest_atomic_spin_moment_μB": 1.39}, "structure": {"origin_choice": 2, "cell": {"a": 6.945}, "sites": [["Zr", "8a", 0.125, 0.125, 0.125], ["Co", "16d", 0.5, 0.5, 0.5]], "relaxed_in": "r²SCAN", "starting_structure": "a measured one from the Crystallography Open Database", "before_relaxation": {"space_group": "Fd-3m", "origin_choice": 2, "cell": {"a": 6.933}, "sites": [["Zr", "8a", 0.125, 0.125, 0.125], ["Co", "16d", 0.5, 0.5, 0.5]]}}, "measured": ["Measured at an unlisted temperature: a = 6.933 Å (Journal of Alloys and Compounds 356, 69, 2003; COD 1532069). The relaxed volume is 0.5% larger."], "notes_on_the_results": {"notes": ["Relaxed ZrCo₂: space group Fd-3m, 6 atoms in the primitive cell, 13.96 Å³ per atom, 8.29 g/cm³", "Neighbours: Zr has 12 Co at 2.88 Å and 4 Zr at 3.01 Å. Co has 6 Co at 2.46 Å and 6 Zr at 2.88 Å [icosahedron].", "Formation energy: −0.214 eV per atom, from ω-Zr (space group P6/mmm, lower in r²SCAN than its usual form) and ferromagnetic fcc Co (space group Fm-3m, lower in r²SCAN than its usual form).", "Cohesive energy: 5.24 eV per atom, from free atoms. The elements' own are Zr 5.68, Co 4.70. These all leave out spin–orbit coupling, which usually lowers a free atom's energy more than a bound one's, and so would probably lower the crystal's cohesive energy by up to about 0.10 eV per atom.", "Magnetism: ferromagnetic, with a net moment of 2.04 μB per formula unit (μ₀M = 0.567 T). The moments within atomic spheres, whose radii are about 0.4 of each atom's shortest bond and so grow with it, are Zr −0.35, Co 1.39 μB. The opposed moments on Zr are too small to count in the order's name, and over 0.5 μB they would make it ferrimagnetic.", "This is the lowest state found from seven collinear starts. On the structure relaxed from parallel spins, rougher runs with fewer k-points give the states these energies in meV per Co, by the share of Co–Co pairs that are opposed: parallel, 0; 1/4 at 2.46 Å and half at 4.25 Å, +56; 1/3 at 2.46 Å and 2/3 at 4.25 Å, +89; 2/3 at 2.46 Å and 2/3 at 4.25 Å (1.1 μB on Co), +114. With each relaxed and with the full k-points, the best other state lies 48 meV per Co higher. The list leaves out further states, from +117 up.", "Band gap (r²SCAN): none, so it is a metal. The density of states at the Fermi level, averaged over about 0.1 eV, is 0.63 per eV per atom. Its spin polarisation is 33%, in favour of the majority spin."]}, "run_times": {"this_calculation": ["VASP, r²SCAN single point, 10 runs: from 65 s (6 atoms, 7×7×7 k-mesh, light settings) to 17 min (12 atoms, 216 k-points, spin-polarised, light settings) on 4 vCPUs (AMD EPYC), summing to 51 min.", "VASP, r²SCAN single point, 3 runs (spin-polarised): from 4.9 min (6 atoms, 600 k-points) to 1.7 h (12 atoms, 256 k-points) on 16 vCPUs (AMD EPYC), summing to 1.9 h.", "The learned potential PET-OMat, finite-difference Hessian to precondition DFT's relaxation, 5 runs: from 7 s to 13 s (both of those: 6 atoms) on 4 vCPUs (AMD EPYC), summing to 53 s.", "VASP, r²SCAN relaxation (6 atoms, 6×6×6 k-mesh, spin-polarised, 2 steps): 5.0 min on 4 vCPUs (AMD EPYC).", "VASP, r²SCAN relaxation, 4 runs (spin-polarised): from 5.3 min (6 atoms, 245 k-points, 2 steps) to 40 min (12 atoms, 108 k-points, 4 steps) on 16 vCPUs, summing to 65 min.", "VASP, r²SCAN single point with band energies (6 atoms, 8×8×8 k-mesh, bands at 68 k-points, spin-polarised): 5.0 min on 16 vCPUs (AMD EPYC).", "Together these used 53 vCPU-hours."]}}